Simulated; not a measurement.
{"material": "amorphous Hf₀.₅Y₀.₅O₁.₅N₀.₁₇ on 4H-SiC", "family": "amorphous insulators on GaN and silicon carbide", "design": {"channel": "4H-SiC", "host": "Y", "guest": "Hf", "share": 0.5, "nitrogen": 0.1}, "what": "one cell of amorphous Hf₀.₅Y₀.₅O₁.₅N₀.₁₇", "formula": "Hf18Y18N6O54", "method": "Quenched from the melt with the learned potential PET-MAD, which also gave the vibrations, and relaxed with its cell in r²SCAN (our DFT code). The gap with vibrations is from one snapshot, so its difference from the gap at rest is noisy. A gap is at Γ. It passes over one filled level for every 20 anions, and up to as many empty ones that are spread over fewer than ten atoms. The optical permittivity is from r²SCAN in VASP.", "check_against_measurements": {"summary": "Barriers for holes were compared with 18 photoemission values from three groups, mostly of simple oxides on GaN. A change of insulator within one group's values was 0.63 eV off, against 1.03 eV for predicting no change, but among the metal oxides alone it was hardly better than predicting no change. Barriers for electrons failed the same check (1.6 eV off, no better than no change), and oxynitrides, the interface's own dipole and the other properties are unchecked.", "properties": {"barrier for holes": {"bar": "missed, with an error in a change of 0.63 eV, where 0.5 was allowed and predicting no change gives 1.03", "least_change_taken_as_resolved": "0.65 eV"}}, "failed": {"barrier for electrons": "an error in a change of 1.63 eV, against a bar of 0.50 and 1.60 for predicting no change"}}, "known_limit": "Against 12 measured cases on GaN and SiC, ten of this method's conduction edges were within about 0.8 eV, as often high as low. MgO's was about 3 eV too low, and that of an oxide of Al and Ti 1.5 eV too high. So a change in the barrier for electrons between insulators was no better than predicting none.", "caveats": ["By our own rule, a cell is partly crystallised if its cations' strongest Bragg peak is over half a perfect crystal's. Glassy ones have 0.15 to 0.4 of it, and some lie between.", "The hybrid's gaps of these glasses can miss those of real films by about 2 eV either way. Silica's is 9.9 eV against a measured 8.9 (Afanas'ev and Stesmans, 2000), and MgO's barriers on GaN are 2.3 eV for holes and 0.1 for electrons, against a measured 1.2 and 2.8 (Supardan and colleagues, 2019)."], "quench_ps": 14.1, "partly_crystallised": true, "density_g_cm3": 7.089, "optical_permittivity_zz": 4.211, "gap_ev": {"r2scan": 3.755, "hse06": 4.553, "dielectric_dependent_pbe0": 5.187, "dielectric_dependent_pbe0_with_vibrations": 4.938}, "cations": {"Hf": {"anions_around": 5.889, "median_bond_angstrom": 2.101}, "Y": {"anions_around": 6.333, "median_bond_angstrom": 2.296}}, "largest_force_left_ev_angstrom": 0.02, "structure_from_learned_potential": {"lattice_angstrom": [[11.081, 0.0, 0.0], [0.0, 11.081, 0.0], [0.0, 0.0, 11.081]], "sites_fractional": [["Hf", 0.3211, 0.7575, 0.8715], ["O", 0.6925, 0.2147, 0.0618], ["Hf", 0.8943, 0.5997, 0.2615], ["O", 0.6517, 0.0187, 0.3428], ["O", 0.5813, 0.2173, 0.5097], ["O", 0.3049, 0.4619, 0.4099], ["Hf", 0.7301, 0.2617, 0.6029], ["Hf", 0.2972, 0.3901, 0.8583], ["Hf", 0.3342, 0.384, 0.225], ["Hf", 0.9576, 0.33, 0.39], ["Y", 0.6307, 0.8061, 0.9192], ["Y", 0.5982, 0.8093, 0.5686], ["Y", 0.5026, 0.0709, 0.7134], ["O", 0.8541, 0.6598, 0.4418], ["O", 0.6285, 0.9136, 0.7436], ["O", 0.3257, 0.1515, 0.47], ["Y", 0.6235, 0.2998, 0.884], ["O", 0.9621, 0.9543, 0.3798], ["Hf", 0.761, 0.5476, 0.5427], ["O", 0.2271, 0.2384, 0.2342], ["O", 0.0551, 0.725, 0.2803], ["N", 0.6939, 0.1527, 0.7517], ["O", 0.6062, 0.4825, 0.4759], ["O", 0.2281, 0.5611, 0.8913], ["Y", 0.9737, 0.8065, 0.5112], ["N", 0.6781, 0.4744, 0.9887], ["Hf", 0.1771, 0.5998, 0.3715], ["Y", 0.6297, 0.3519, 0.3269], ["O", 0.4715, 0.1488, 0.9127], ["Y", 0.4638, 0.6174, 0.3882], ["O", 0.9661, 0.8932, 0.6972], ["N", 0.083, 0.2462, 0.484], ["O", 0.1773, 0.2558, 0.9542], ["O", 0.9494, 0.164, 0.0019], ["O", 0.0321, 0.811, 0.0446], ["Hf", 0.4829, 0.0884, 0.4045], ["O", 0.9554, 0.601, 0.7888], ["O", 0.4369, 0.979, 0.2559], ["N", 0.7048, 0.6402, 0.6862], ["O", 0.1129, 0.6578, 0.5327], ["Y", 0.8528, 0.3689, 0.078], ["O", 0.02, 0.4964, 0.3566], ["O", 0.9868, 0.2656, 0.2139], ["O", 0.3328, 0.2262, 0.7464], ["Hf", 0.5185, 0.5422, 0.0341], ["O", 0.6028, 0.7471, 0.3817], ["O", 0.2886, 0.0619, 0.0594], ["Hf", 0.7913, 0.0665, 0.0283], ["O", 0.1303, 0.3726, 0.7398], ["O", 0.8412, 0.0053, 0.1851], ["Y", 0.2813, 0.8771, 0.1922], ["O", 0.6281, 0.9665, 0.0503], ["O", 0.1543, 0.9303, 0.5294], ["O", 0.1531, 0.764, 0.7845], ["O", 0.8593, 0.3947, 0.5504], ["O", 0.4814, 0.235, 0.2642], ["O", 0.7862, 0.6999, 0.9251], ["Hf", 0.7874, 0.5404, 0.8355], ["O", 0.4916, 0.9762, 0.5433], ["O", 0.3672, 0.4019, 0.0484], ["O", 0.7787, 0.9116, 0.5399], ["N", 0.2907, 0.7607, 0.0407], ["Y", 0.0127, 0.247, 0.8194], ["O", 0.119, 0.0747, 0.7965], ["Y", 0.1521, 0.0847, 0.4037], ["Y", 0.4899, 0.1084, 0.105], ["Y", 0.1303, 0.57, 0.7079], ["O", 0.4533, 0.6795, 0.5747], ["Hf", 0.1619, 0.9283, 0.7032], ["Y", 0.1379, 0.6222, 0.0607], ["O", 0.2125, 0.5168, 0.2019], ["Hf", 0.811, 0.0493, 0.4124], ["O", 0.569, 0.7099, 0.0927], ["Hf", 0.971, 0.8743, 0.2005], ["Hf", 0.7934, 0.9954, 0.7089], ["O", 0.3031, 0.7235, 0.3272], ["O", 0.3222, 0.4727, 0.6828], ["Hf", 0.2878, 0.1017, 0.8838], ["N", 0.3318, 0.9395, 0.7971], ["O", 0.8716, 0.3725, 0.8768], ["O", 0.6791, 0.4041, 0.7143], ["O", 0.7926, 0.2311, 0.3881], ["O", 0.1129, 0.0062, 0.2066], ["O", 0.4836, 0.6708, 0.8659], ["Y", 0.9504, 0.7858, 0.8691], ["O", 0.7914, 0.4496, 0.2646], ["O", 0.9559, 0.5406, 0.1002], ["O", 0.8571, 0.1235, 0.585], ["Y", 0.6412, 0.8454, 0.2235], ["Y", 0.5108, 0.5407, 0.6966], ["Hf", 0.1128, 0.1715, 0.1156], ["O", 0.8244, 0.7632, 0.2119], ["O", 0.4747, 0.4289, 0.8609], ["O", 0.501, 0.4857, 0.2253], ["O", 0.8256, 0.9512, 0.8889], ["Y", 0.2563, 0.3142, 0.5693]]}, "structure_after_r2scan": {"lattice_angstrom": [[11.291, 0.277, 0.111], [0.277, 10.947, 0.014], [0.111, 0.014, 10.927]], "sites_fractional": [["Hf", 0.3226, 0.7513, 0.8683], ["O", 0.6958, 0.2379, 0.0785], ["Hf", 0.9047, 0.6075, 0.2539], ["O", 0.6513, 0.0108, 0.3568], ["O", 0.5695, 0.1959, 0.5366], ["O", 0.3075, 0.4523, 0.4064], ["Hf", 0.7142, 0.2726, 0.6023], ["Hf", 0.2963, 0.3813, 0.8653], ["Hf", 0.3398, 0.3645, 0.2165], ["Hf", 0.9517, 0.3349, 0.3951], ["Y", 0.6264, 0.8398, 0.9276], ["Y", 0.5975, 0.8069, 0.5746], ["Y", 0.5065, 0.0819, 0.7068], ["O", 0.8702, 0.6658, 0.4337], ["O", 0.6327, 0.9192, 0.7411], ["O", 0.3196, 0.1472, 0.4754], ["Y", 0.6073, 0.3065, 0.8994], ["O", 0.9641, 0.9485, 0.3893], ["Hf", 0.7408, 0.5618, 0.4947], ["O", 0.2251, 0.2298, 0.2395], ["O", 0.066, 0.7194, 0.263], ["N", 0.6917, 0.1633, 0.761], ["O", 0.6003, 0.4519, 0.4574], ["O", 0.2241, 0.5541, 0.8963], ["Y", 0.9728, 0.8016, 0.5251], ["N", 0.6842, 0.4857, 0.9811], ["Hf", 0.1794, 0.5889, 0.3638], ["Y", 0.6403, 0.3464, 0.2866], ["O", 0.4777, 0.0986, 0.9106], ["Y", 0.4601, 0.6018, 0.3933], ["O", 0.966, 0.9048, 0.7074], ["N", 0.0772, 0.2523, 0.4922], ["O", 0.1703, 0.2552, 0.9558], ["O", 0.944, 0.1745, 0.9997], ["O", 0.0317, 0.8244, 0.0406], ["Hf", 0.4806, 0.0843, 0.4121], ["O", 0.9472, 0.6175, 0.764], ["O", 0.4394, 0.9713, 0.2627], ["N", 0.6972, 0.6311, 0.6558], ["O", 0.1191, 0.6481, 0.528], ["Y", 0.86, 0.3836, 0.0614], ["O", 0.0258, 0.4922, 0.3467], ["O", 0.9859, 0.2702, 0.2166], ["O", 0.3476, 0.2252, 0.7581], ["Hf", 0.5324, 0.5688, 0.0314], ["O", 0.6257, 0.7057, 0.3922], ["O", 0.2848, 0.0505, 0.0629], ["Hf", 0.7912, 0.0806, 0.0424], ["O", 0.1394, 0.3711, 0.7409], ["O", 0.8507, 0.0253, 0.2006], ["Y", 0.2866, 0.8729, 0.1969], ["O", 0.6389, 0.9816, 0.0775], ["O", 0.1542, 0.924, 0.5305], ["O", 0.1506, 0.7596, 0.7909], ["O", 0.8384, 0.4067, 0.5411], ["O", 0.482, 0.233, 0.2772], ["O", 0.7707, 0.7109, 0.9008], ["Hf", 0.7845, 0.5494, 0.81], ["O", 0.4796, 0.9657, 0.5468], ["O", 0.3835, 0.3021, 0.0466], ["O", 0.7803, 0.9108, 0.5456], ["N", 0.2991, 0.7546, 0.0415], ["Y", 0.0157, 0.2486, 0.812], ["O", 0.1301, 0.081, 0.7916], ["Y", 0.1505, 0.0858, 0.4093], ["Y", 0.4712, 0.1096, 0.1089], ["Y", 0.1289, 0.5697, 0.7111], ["O", 0.451, 0.6787, 0.5745], ["Hf", 0.1599, 0.9249, 0.7061], ["Y", 0.1403, 0.632, 0.0626], ["O", 0.2234, 0.5032, 0.1855], ["Hf", 0.8104, 0.0493, 0.4128], ["O", 0.5743, 0.7314, 0.0973], ["Hf", 0.9765, 0.8823, 0.2046], ["Hf", 0.7903, 0.0035, 0.7132], ["O", 0.3055, 0.7098, 0.3239], ["O", 0.33, 0.4658, 0.6873], ["Hf", 0.2928, 0.0898, 0.8859], ["N", 0.3261, 0.9274, 0.7945], ["O", 0.884, 0.3909, 0.8617], ["O", 0.659, 0.404, 0.7288], ["O", 0.7849, 0.2345, 0.3826], ["O", 0.1139, 0.0058, 0.2131], ["O", 0.4962, 0.6873, 0.8638], ["Y", 0.9412, 0.7891, 0.8738], ["O", 0.7933, 0.47, 0.2632], ["O", 0.9619, 0.5504, 0.0857], ["O", 0.8461, 0.1302, 0.5827], ["Y", 0.6437, 0.8435, 0.2395], ["Y", 0.5069, 0.5425, 0.7049], ["Hf", 0.1113, 0.1736, 0.1186], ["O", 0.8306, 0.7766, 0.2086], ["O", 0.4598, 0.4522, 0.8913], ["O", 0.4936, 0.4831, 0.2008], ["O", 0.8156, 0.96, 0.9], ["Y", 0.2577, 0.3152, 0.5697]]}, "run_times": ["r²SCAN and HSE06 on the channel's crystal in our DFT code (8 atoms): 8 s on 16 vCPUs (Intel Xeon).", "melt, quench and vibrations of the glass with PET-MAD, 6 runs (96 atoms): 2,187 to 2,296 s each on 4 vCPUs (AMD EPYC).", "r²SCAN relaxation of the glass in our DFT code, 6 runs (96 atoms): 299 to 790 s each on 16 vCPUs (AMD EPYC).", "levels of the glass in our DFT code, once with HSE06 and twice with dielectric-dependent PBE0, 6 runs (96 atoms): 404 to 632 s each on 16 vCPUs (AMD EPYC, Intel Xeon).", "melt and quench of the insulator on the channel with PET-MAD, 10 runs (270 atoms): 1,047 to 4,029 s each on 16 vCPUs (AMD EPYC).", "r²SCAN relaxation of the stack in our DFT code, 10 runs (366 atoms): 228 to 447 s each on 16 vCPUs (AMD EPYC, Intel Xeon)."]}